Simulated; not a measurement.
{"step": "H2* → 2 H*", "covered_by": "NH*, 14 in the cell, or 12.5 a nm²", "face": "Mo(110)", "about": "Part of a network of reactions for the thermal atomic layer deposition of Mo on itself. The slab was cut from the crystal at rev-vdW-DF2's lattice (a = 3.149 Å), and is 6.7 Å thick, with its lowest 50% of atoms held. In rev-vdW-DF2's tests of this slab with Cl, CO and an adatom, a finer k-mesh than the energies' moved an energy of adsorption by up to 0.03 eV (1.5%), a wider cell (where the site was the same) by 0.02 eV (0.8%), and more held layers by 0.02 eV (0.9%), where the percentages are of those energies' mean size. ", "method": "Plane-wave PAW DFT in our DFT code. rev-vdW-DF2 made the structures and vibrations, from starts that learned potentials proposed, and r²SCAN+rVV10, optB88-vdW and RPBE are single points on those structures. optB88-vdW is close kin to rev-vdW-DF2, so their agreement shows little. RPBE has no dispersion, so it binds large fragments too weakly, to the slab and to each other. A star marks what is adsorbed. Energies are electronic, with no zero-point energy unless they say so. PET-MAD ran with D3 dispersion. The slab is Mo64, with its lowest 32 atoms held, in a cell of 1.12 nm² by 22.5 Å, with a dipole correction. Its k-mesh is 2×2 shifted for structures and 3×3 for energies, which are extrapolated from a Gaussian smearing of 0.2 eV. Each energy had a search for lower electronic states. rev-vdW-DF2's also tested for a magnet, and the other methods have spin only where it found one. In a bond or a structure the slab's atoms are marked (s) and the layer's (l), and z is from the slab's highest atom under the layer alone. Atoms count as bonded within 1.22 times the sum of their covalent radii plus 0.1 Å, and hollows of different stacking aren't told apart. Wavenumbers are with the slab held still, so by the reduced mass the stretch of a bond to one of its atoms is too low, by up to about half where that atom is much the lighter. The layer is held still too, so the stretch of a heavy atom's bond to one of its light atoms can be several times too low. The layer's copies are spectators, and whatever the equation names is added to them. Every structure has that same count, which stay whole on the slab but are arranged anew, and its energy is taken against the layer alone, as its own search arranged it, which needn't be the lowest way. What is added can squeeze the spectators into the rest of a small cell, which can cost more than on a wide face at this coverage. Only a metal atom that is added, bare or in a complex, may bond to spectators, and not if one of its ligands is their like. Any other bond to one counts as another species, and so as another step. Whether such a layer would form, or last at a process's temperature, isn't tested here. Each reactant and product is at its lowest found, in a cell of its own with the whole layer. But H2* was sought by landing the free molecule, so a lower form may lie behind a barrier. A path may pass through such a form, and the values still count from the given one.", "the_layer_alone_in_rev-vdW-DF2": {"copies_by_their_bonds": {"N to 3 Mo": 10, "N to 4 Mo": 4}}, "search": "The learned potential PET-MAD began 18 scans and 40 guesses with the bonds half made, tried tops in 64 further arrangements of the spectators, and refined the lowest. DFT tried 2 of its lowest paths, and a lower one may exist. Moves between sites, of the spectators too, are taken to be faster than the step.", "known_errors": ["Against 15 barriers of small molecules on Ru, Rh, Ir and NiAl, derived from measurements (three are those of functionals that match molecular beams, one of them RPBE), the mean absolute error was 0.41 eV (46% of the mean size) in rev-vdW-DF2, 0.50 (55%) in r²SCAN+rVV10, 0.35 (39%) in optB88-vdW and 0.16 (18%) in RPBE. On average rev-vdW-DF2 put the 7 from the gas 0.56 eV (77%) too low, the 5 splittings on the surface 0.29 eV (31%) too low and the 3 recombinations 0.28 eV (22%) too high. In rev-vdW-DF2, 29 differences between them of over 0.2 eV (0.87 on average) were 58% off, and 86% had the right sign. So rev-vdW-DF2 missed our pass mark (0.2 eV and 25%, with differences under 50% off and 85% right in sign). RPBE met it. Trends between faces are barely tested. No measured case had a halogen, a precursor or a large ligand, or was on Mo or a silicide.", "That check is of clean faces. Among spectators only two values were checked, water's binding among O on Ru and CO's barrier to burning among O on Rh (with 0.44 of a layer, against the measured 0.5), and the mean absolute error was 0.18 eV (20% of the mean size) in rev-vdW-DF2, 0.33 (37%) in r²SCAN+rVV10, 0.18 (21%) in optB88-vdW and 0.27 (30%) in RPBE. These are too few for a pass.", "A lower arrangement may exist. A fragment that is no step's reactant has seldom had such a start.", "Of 161 random states and tops on covered faces, a search twice as long from another seed found one lower by over 0.1 eV for 29 (18%), by 1.12 eV at most, and only a higher one for 25. It found one for 1 of the 2 that had none.", "In 14 random cases with no spin in the narrower cells, VASP's r²SCAN+rVV10 gave the saddles' heights over their two ends within 0.008 eV of this program's on average (1.0% of their mean size), and 0.04 eV at worst."], "outcome": "The top is a saddle that was converged on DFT's forces, with a negative curvature along its mode. DFT relaxations from its two sides gave the structures before and after it. Those could stop at 0.05 eV/Å, so either may be a shelf and no true minimum.", "top_above_the_reactants_eV": {"covered": {"rev-vdW-DF2": 0.04, "r²SCAN+rVV10": -0.05, "optB88-vdW": 0.15, "RPBE": 0.24, "range": "0.29 eV, 242% of their mean size (0.20 eV without RPBE)"}, "clean": {"rev-vdW-DF2": 0.07, "r²SCAN+rVV10": 0.05, "optB88-vdW": 0.09, "RPBE": 0.07}}, "top_above_the_free_molecule_eV": {"covered": {"rev-vdW-DF2": -0.06, "r²SCAN+rVV10": -0.17, "optB88-vdW": 0.02, "RPBE": 0.25, "range": "0.42 eV, 336% of their mean size (0.19 eV without RPBE)", "signs": "differ, but only by RPBE's"}, "clean": {"rev-vdW-DF2": -0.33, "r²SCAN+rVV10": -0.45, "optB88-vdW": -0.27, "RPBE": -0.14}}, "top_above_the_products_eV": {"covered": {"rev-vdW-DF2": 0.74, "r²SCAN+rVV10": 0.79, "optB88-vdW": 0.73, "RPBE": 0.68, "range": "0.11 eV, 15% of their mean size (0.06 eV without RPBE)"}, "clean": {"rev-vdW-DF2": 1.08, "r²SCAN+rVV10": 1.18, "optB88-vdW": 1.08, "RPBE": 1.02}}, "reaction_energy_eV": {"covered": {"rev-vdW-DF2": -0.69, "r²SCAN+rVV10": -0.84, "optB88-vdW": -0.59, "RPBE": -0.44, "range": "0.40 eV, 63% of their mean size (0.25 eV without RPBE)", "signs": "agree"}, "clean": {"rev-vdW-DF2": -1.01, "r²SCAN+rVV10": -1.13, "optB88-vdW": -0.99, "RPBE": -0.95}}, "rise_of_the_top_from_the_clean_face_eV": {"rev-vdW-DF2": 0.27, "r²SCAN+rVV10": 0.28, "optB88-vdW": 0.29, "RPBE": 0.39, "range": "0.12 eV, 39% of their mean size (0.02 eV without RPBE)", "signs": "agree"}, "entrance": "PET-MAD pressed the molecule through the layer onto the slab and lifted it off in several ways, and DFT relaxed only the highest point of the lowest one or two, with the height of its centre held and springs that keep its bonds from stretching far, which can raise it. A point whose layer then moved by over 0.8 Å is passed over, so the easiest way in may be lower. It lay 4.5 Å from the slab, and at -0.04 eV against the free molecule in rev-vdW-DF2. So no clear barrier over the gas was seen, but the potential may hide one further in.", "rates": {"about": "By transition-state theory, at kT/h over the highest in free energy of the top and the two sides, with no tunnelling, diffusion or count of equivalent paths. Where two fragments meet, a constant is per site, and is to be multiplied by both coverages. The adsorbate's atoms vibrate harmonically on a rigid slab, with imaginary modes and those under 50 cm⁻¹ raised to that, which understates the entropy of what is loosely bound. They leave out the layer's own vibrations and the entropy of its arrangements.", "°C": [200, 300, 400], "forward": {"rev-vdW-DF2_zero_point_change_to_the_top_eV": 0.0, "rev-vdW-DF2_prefactor_over_the_top_at_300_°C_per_s": "1.4e+11", "log10_rate_constant_per_s": {"rev-vdW-DF2": [10.8, 10.8, 10.7], "r²SCAN+rVV10": [11.9, 11.6, 11.5], "optB88-vdW": [9.7, 9.9, 10.0], "RPBE": [8.7, 9.0, 9.3], "range": [3.2, 2.6, 2.2], "range_without_RPBE": [2.2, 1.7, 1.5]}}, "backward": {"rev-vdW-DF2_zero_point_change_to_the_top_eV": -0.04, "rev-vdW-DF2_prefactor_over_the_top_at_300_°C_per_s": "1.3e+13", "log10_rate_constant_per_s": {"rev-vdW-DF2": [5.6, 7.0, 8.0], "r²SCAN+rVV10": [5.1, 6.5, 7.6], "optB88-vdW": [5.7, 7.0, 8.0], "RPBE": [6.2, 7.5, 8.4], "range": [1.1, 1.0, 0.8], "range_without_RPBE": [0.6, 0.5, 0.4]}}, "from_the_gas": {"about": "Of an ideal gas that is trapped at every collision, and then either leaves or takes this step, on 15 sites a nm². It assumes a free way to where the path begins, which may be a ready hole in the layer, so the real chance may be orders of magnitude lower.", "collisions_per_site_and_s_at_10_Pa": [57000.0, 52000.0, 48000.0], "log10_chance_per_collision_if_the_way_in_is_free": {"rev-vdW-DF2": [-1.4, -1.5, -1.6], "r²SCAN+rVV10": [-0.5, -0.7, -0.8], "optB88-vdW": [-2.3, -2.3, -2.2], "RPBE": [-4.8, -4.3, -3.9], "range": [4.3, 3.6, 3.1], "range_without_RPBE": [1.8, 1.6, 1.4]}}}, "in_rev-vdW-DF2": {"apart": {"H2*": "it lies clear of the slab", "H*": "H to 3 Mo"}, "along_the_path": {"before": {"eV_against_the_top_on_the_structures_mesh": -0.03, "parting_H1–H2_Å": 0.88, "bonded": "H to 1 Mo (×2)"}, "top": {"eV_against_the_top_on_the_structures_mesh": 0.0, "parting_H1–H2_Å": 1.11, "bonded": "H to 1 Mo; H to 2 Mo"}, "after": {"eV_against_the_top_on_the_structures_mesh": -0.69, "parting_H1–H2_Å": 2.71, "bonded": "H to 3 Mo (×2)"}}, "at_the_top": {"bonds_to_the_slab_Å": {"H1–Mo(s)": [1.79], "H2–Mo(s)": [1.83, 2.1]}, "bader_charge_e": -0.37, "bader_charges_e": {"H1": -0.2, "H2": -0.17}, "work_function_eV": {"the_layer_alone": 2.8, "with_it": 2.81}, "wavenumbers_cm-1": "674i 472 674 835 1501 1637", "to_the_nearest_spectators_Å": ["H1–N(l) 2.57", "H2–N(l) 2.57", "H2–N(l) 2.57"], "structure_Å": "H1 0.00 0.00 1.59; H2 0.73 -0.68 1.11; Mo(s) -0.57 -0.23 -0.10; Mo(s) 2.27 -0.50 -0.31; N(l) -2.37 0.63 0.79; N(l) 2.60 1.07 0.99; N(l) -1.47 -1.98 0.81"}}, "notes": ["H2* is bound differently on the clean face (H to 1 Mo (×2)), so the two faces' values are of unlike states.", "Where a top lies below the reactants or the products, the barrier is only the rise to the higher of those."], "doubts": ["Some of these results are doubtful; see the notes after them."], "notes_on_the_results": {"doubts": ["On PET-MAD 17 of 40 starts of H2* on the clean face broke up, so it may split as it lands. Its state is only the lowest that stayed whole."]}, "run_times": ["a search for a fragment's layers with the learned potential PET-MAD (100 atoms): 1,037 s on 16 vCPUs (AMD EPYC).", "anneals by molecular dynamics, and relaxations with a learned potential, and not DFT (92 atoms): 89 s on one shared H100.", "relaxations with a learned potential, and not DFT (92 atoms): 1 s on one shared H100.", "rev-vdW-DF2 relaxation of a slab in our DFT code, 5 runs (92 atoms): 44 to 97 s each on 16 vCPUs (AMD EPYC, Intel Xeon).", "rev-vdW-DF2 single point on a slab in our DFT code, with a search for lower electronic states, 3 runs (92 to 94 atoms): 23 to 1,077 s each on 16 vCPUs (AMD EPYC, Intel Xeon).", "a search for a fragment's poses with the learned potential PET-MAD (66 atoms): 113 s on 16 vCPUs (AMD EPYC).", "a search for a step's saddles with the learned potential PET-MAD, 2 runs (66 to 94 atoms): 154 to 1,164 s each on 16 vCPUs (AMD EPYC).", "a search for a fragment's poses among spectators with the learned potential PET-MAD (94 atoms): 832 s on 16 vCPUs (AMD EPYC).", "rev-vdW-DF2 search for a saddle and its ends in our DFT code, with the learned potential PET-MAD choosing the steps (94 atoms): 350 s on 16 vCPUs (AMD EPYC).", "r²SCAN+rVV10 single point on a slab in our DFT code, with a search for lower electronic states, 2 runs (92 to 94 atoms): 138 to 435 s each on 16 vCPUs (AMD EPYC, Intel Xeon).", "optB88-vdW single point on a slab in our DFT code, with a search for lower electronic states, 2 runs (92 to 94 atoms): 47 to 65 s each on 16 vCPUs (AMD EPYC).", "RPBE single point on a slab in our DFT code, with a search for lower electronic states, 2 runs (92 to 94 atoms): 36 to 47 s each on 16 vCPUs (AMD EPYC).", "rev-vdW-DF2 force constants of an adsorbate by finite differences in our DFT code (94 atoms): 198 s on 16 vCPUs (AMD EPYC)."]}